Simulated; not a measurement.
{"formula": "Ac3Mg2VO9", "space_group": "P-3m1", "property": "electric field gradients and quadrupole couplings", "method": {"name": "r²SCAN", "program": "dft", "known_error": "In our tests on 74 crystals, 83 quadrupole couplings of various elements lay typically 10% from the measured ones, and within 25% four times in five, though small ones can be far off."}, "notes": ["The gradients are for atoms at rest. Vzz is the tensor's principal value of largest size. A coupling is the size of eQVzz/h, for the isotope's tabulated quadrupole moment Q (Stone, IAEA, INDC(NDS)-0833, 2021). A site's number counts its element's sites in the structure's order.", "We haven't compared a gradient at Ac1 and Ac2 with measurement, so the known error doesn't cover it.", "The values leave out spin–orbit coupling.", "The remaining notes are on the crystal's structure and ground state.", "The gap in r²SCAN is typically 20 to 30% too narrow, by our tests."], "structure": {"cell": {"a": 5.604, "c": 6.84}, "sites": [["Mg", "2d", "1/3", "2/3", 0.1686], ["Ac", "1a", 0, 0, 0], ["Ac", "2d", "1/3", "2/3", 0.6934], ["V", "1b", 0, 0, 0.5], ["O", "3e", 0.5, 0, 0], ["O", "6i", 0.1581, 0.8419, 0.3427]], "relaxed_in": "r²SCAN", "starting_structure": "a calculated one from the Alexandria database"}, "values": {"sites": {"Mg": {"Vzz_1e21_V_per_m2": 0.121, "asymmetry": 0.0, "isotope": "25Mg", "quadrupole_coupling_size_MHz": 0.581, "highest_NQR_line_MHz": 0.174}, "Ac1": {"Vzz_1e21_V_per_m2": 11.8, "asymmetry": 0.0}, "Ac2": {"Vzz_1e21_V_per_m2": -6.87, "asymmetry": 0.0}, "V": {"Vzz_1e21_V_per_m2": 0.5, "asymmetry": 0.0, "Vzz_axis": "along c", "isotope": "51V", "quadrupole_coupling_size_MHz": 0.632, "highest_NQR_line_MHz": 0.135}, "O1": {"Vzz_1e21_V_per_m2": -2.92, "asymmetry": 0.02, "isotope": "17O", "quadrupole_coupling_size_MHz": 1.81, "highest_NQR_line_MHz": 0.542}, "O2": {"Vzz_1e21_V_per_m2": 0.99, "asymmetry": 0.07, "isotope": "17O", "quadrupole_coupling_size_MHz": 0.612, "highest_NQR_line_MHz": 0.184}}}, "ground_state": {"method": "r²SCAN", "program": "dft", "energy_above_hull_meV_per_atom": 11, "magnetic_order": "none"}, "notes_on_the_results": {"notes": ["By Löwdin's projections, V's d orbitals hold 3.13 electrons, and dxy + dx²−y² − (dxz + dyz)/2 − dz² is +0.01, with z along the axis of Vzz. These counts move charge from anions to cations, so they compare only between sites with like neighbours, and to about 0.03 electron. A positive imbalance makes Vzz more positive, but uneven p orbitals, which aren't counted, often outweigh it."]}, "run_times": {"this_property": ["r²SCAN single point with electric field gradients (15 atoms, 288 k-points): 20 s on 4 vCPUs (Intel Xeon).", "r²SCAN single point (15 atoms, 288 k-points): 17 s on 4 vCPUs (AMD EPYC).", "Together these used 2.5 vCPU-minutes."]}}